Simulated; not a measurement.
{"film": "amorphous Ga–Zn oxide (Ga:Zn = 1:1)", "defect": "one added H", "method": "Plane-wave PAW DFT in VASP 6.6.1, with the potentials In_d, Ga_d_GW, Zn, O and H, at 450 eV, in a periodic amorphous cell of about 72 metal atoms, made self-consistent at the one k-point (¼, ¼, ¼). Each run begins with a rough one in PBEsol, which in a charged cell gives a BRMIX warning, as it starts from neutral atoms. Every run is a single point at a structure that r²SCAN relaxed in our DFT code, in a cell that a learned potential had quenched. A defect's structure is a minimum from a search about one site. It needn't be the lowest there, nor its charge the stable one. The cell has one defect for about 100 O, and a uniform background cancels any charge. Its O are matched to the perfect film's by the least movement, which also names any vacant site, and a distance from the defect is from the nearest of that site and its H. r²SCAN and LAK are meta-GGAs, and HSE06 is a screened hybrid. A quadrupole coupling, as NMR sees it, is C_Q = eQV_zz/h, where V_zz is the largest principal value in size of the electric field gradient at the nucleus, with the atoms at rest and no spin. η is that tensor's asymmetry, from 0 to 1, and near 1 the sign of C_Q means little. Q is 2.85783 for ²H, −25.58 for ¹⁷O, 772 for ¹¹⁵In, 107 for ⁷¹Ga and 122 for ⁶⁷Zn, in mb (Pyykkö, Mol. Phys. 116, 1328, 2018), the last good to 8%. The cores are frozen, so their polarisation is left out. The atoms described are any H, any hydroxyl's O, the nearest metal to any H on metal and, where electrons are trapped, the nearby metal or pair of metals whose spheres gain most s electrons in r²SCAN. Beside an H, those must also match the metals that hold the electrons in our DFT code. If that leaves no O or no metal, the most changed one is added, which is that within 4 Å whose 1s level the defect moves most, up or down. In, Ga and Zn count as bonded to O within 2.65, 2.35 and 2.5 Å, and to H within 2.45, 2.2 and 2.25, and H to O within 1.3.", "film's_making": "The film is modelled by 8 cubic, periodic and stoichiometric cells of 162 atoms, with no surface and no hydrogen of their own. A learned potential cooled each from a melt, at 10 K/ps from 1,900 to 700 K, at no pressure. r²SCAN relaxed the cells to zero pressure, though a cube keeps a shear stress of about 1 GPa, and aged them: it put a vacancy (neutral, and +2) or a proton at each O, or a hydride beside each metal atom, relaxed, undid that and relaxed again, and kept any form that was over 0.04 eV lower with no O–O or metal–metal bond. A wider search can still find lower ones. A sputtered or ALD film isn't made so, and its structure may differ.", "known_errors": "Against PySCF's r²SCAN with all electrons in 11 small molecules, the gradients at In, Ga and Zn were on average 10 to 12% too small with the usual potentials, and 2 to 4% with semicore ones, which free the next s and p shells. With either they were about 4% too small at O, and 3% too large at H. In four cells of amorphous InGaZnO₄, semicore potentials raised In's by 10%, Ga's by 9% and Zn's by 4%. No value here is corrected for that. In five defects' cells with the usual potentials, a cutoff of 600 eV or four k-points moved an element's in r²SCAN by under 1% on average. No larger cell was tried, and no second code has repeated a film.", "lab_check": "Against seven measured couplings of Zn, Ga and O in crystalline oxides and hydroxides, r²SCAN's median miss was 20%, which misses our bar of 15%, LAK's 20% and HSE06's 18%. r²SCAN's were 20 to 26% too small at three Ga, 43% at the one Zn, and up to 17% too large at three O. With semicore potentials, which we tried afterwards, its median miss was 18%. We found none at In or H, or in a film.", "series": "Quadrupole couplings: added H atoms in amorphous Ga–Zn oxide (Ga:Zn = 1:1)", "cell": {"name": "cell 8, site 152", "atoms_with_no_defect": "Ga36 Zn36 O90", "side_Å": 12.65, "film's_density_g/cm³": 5.17}, "charge": "−1", "hydrogen_is": "H on metal", "atoms_within_4_Å_of_the_defect_or_described_below,_by_their_numbers_in_this_cell,_xyz_in_Å": "H 162: 0.00 0.00 0.00; Zn 66: 0.11 -0.65 -1.44; Zn 57: 1.35 -0.44 1.09; O 77: -0.32 -1.62 1.73; O 135: 1.47 1.36 1.89; O 99: -0.08 2.82 -0.12; O 148: 1.50 0.27 -2.39; O 80: 0.23 -2.72 -1.33; O 79: 2.90 -0.95 -0.06; Ga 7: 0.08 2.58 1.64; Ga 35: -0.33 -3.01 0.47; O 152: -1.24 -0.34 -2.81; Zn 59: -2.26 -1.54 1.88; O 73: -1.30 1.73 2.59; Ga 15: 3.05 0.15 -1.49; Ga 12: -1.34 2.95 -1.35; O 115: -2.81 1.84 -1.25; O 117: 2.12 -1.46 2.71; O 139: -3.57 -0.16 1.37; Ga 28: -2.83 0.54 -2.55; Ga 30: -3.01 1.50 1.99; Zn 52: 0.90 1.72 -3.44", "about_this_form": ["This form came from a search for H on metal, which usually isn't the lowest at this charge: in r²SCAN a hydroxyl beside a metal–metal bond is often lower."], "nuclei": [{"nucleus": "²H of atom 162", "is": "an H on metal", "neighbours_(and_how_many_O_each_metal_has)": "Zn at 1.59 Å (3 O), Zn at 1.79 Å (4 O); nearest O at 2.40 and 2.75 Å", "C_Q_MHz": {"r²SCAN": 0.062, "LAK": 0.064, "HSE06": 0.063}, "η": {"r²SCAN": 0.47, "LAK": 0.47, "HSE06": 0.5}}, {"nucleus": "¹⁷O of atom 77", "is": "the most changed O within 4 Å", "neighbours_(and_how_many_O_each_metal_has)": "Ga at 1.88 Å (4 O), Zn at 1.95 Å (4 O), Zn at 2.08 Å (4 O), Zn at 2.14 Å (4 O)", "from_the_defect_Å": 2.4, "in_the_perfect_film": "Ga at 1.90 Å (4 O), Zn at 2.01 Å (4 O), Zn at 2.06 Å (4 O), Zn at 2.12 Å (4 O)", "moved_from_there_Å": 1.18, "in_the_perfect_film_in_r²SCAN": {"C_Q_MHz": -1.46, "η": 0.53}, "C_Q_MHz": {"r²SCAN": 3.55, "LAK": 3.36, "HSE06": 3.65}, "η": {"r²SCAN": 0.55, "LAK": 0.58, "HSE06": 0.56}}, {"nucleus": "⁶⁷Zn of atom 66", "is": "the nearest metal to an H on metal", "neighbours": "O at 1.92, 1.94 and 2.08 Å; H at 1.59 Å; nearest metal Zn at 2.83 Å", "from_the_defect_Å": 1.59, "in_the_perfect_film": "O at 1.90, 1.94, 2.06 and 2.10 Å; nearest metal Ga at 2.81 Å", "moved_from_there_Å": 0.26, "in_the_perfect_film_in_r²SCAN": {"C_Q_MHz": 23.0, "η": 0.46}, "C_Q_MHz": {"r²SCAN": 18.9, "LAK": 18.8, "HSE06": 19.7}, "η": {"r²SCAN": 0.87, "LAK": 0.9, "HSE06": 0.93}}], "other_atoms_within_4_Å": {"columns": "the atom (and its neighbours), its distance from the defect in Å, C_Q in MHz in the perfect film in r²SCAN, the same here in r²SCAN, LAK and HSE06, and η here in r²SCAN", "rows": ["Zn 57 (4 O and 1 H, was 4 O) 1.79 -8.3 4.7 4.9 5.1 0.60", "O 135 (Ga2Zn) 2.75 5.22 5.07 4.64 5.28 0.43", "O 99 (Ga2) 2.82 -6.27 -6.42 -5.97 -6.69 0.55", "O 148 (GaZn2) 2.83 5.04 4.50 4.11 4.70 0.48", "O 80 (Ga2Zn2) 3.04 -1.96 -2.95 -2.77 -3.13 0.23", "O 79 (GaZn2) 3.05 5.25 5.36 5.00 5.55 0.27", "Ga 7 (4 O) 3.06 -17.2 -15.9 -15.9 -16.7 0.41", "Ga 35 (4 O) 3.07 21.0 15.7 15.7 16.1 0.90", "O 152 (Ga2Zn) 3.09 5.47 5.30 4.95 5.48 0.45", "Zn 59 (4 O) 3.32 19.2 -21.4 -21.7 -22.3 0.54", "O 73 (Ga2Zn) 3.38 5.46 5.73 5.35 5.91 0.48", "Ga 15 (4 O) 3.40 17.8 21.0 21.0 21.9 0.64", "Ga 12 (4 O) 3.51 -17.3 -17.4 -17.4 -18.2 0.57", "O 115 (Ga3) 3.59 5.15 5.17 4.85 5.35 0.09", "O 117 (GaZn3) 3.74 2.43 -2.16 -2.02 -2.28 0.25", "O 139 (Ga2Zn) 3.83 5.38 5.40 5.15 5.50 0.73", "Ga 28 (4 O) 3.85 -7.7 -7.3 -7.2 -7.6 0.92", "Ga 30 (4 O) 3.91 13.3 13.7 13.8 14.2 0.94", "Zn 52 (4 O) 3.95 21.5 25.9 26.3 26.2 0.45"]}, "run_times": ["r²SCAN ground state, with core levels and field gradients, in VASP, 2 runs (162 to 163 atoms): 365 to 551 s each on 16 vCPUs (AMD EPYC, Intel Xeon).", "LAK ground state, with core levels and field gradients, in VASP (163 atoms): 617 s on 16 vCPUs (AMD EPYC).", "HSE06 ground state, with core levels and field gradients, in VASP (163 atoms): 2,814 s on 16 vCPUs (Intel Xeon)."]}